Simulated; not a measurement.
{"formula": "NiAsF", "space_group": "P2_1", "property": "effective masses", "method": {"name": "r²SCAN without spin–orbit coupling or phonons, as the bare bands' conductivity masses, averaged over each edge's carriers at 300 K", "program": "The DFT code and BoltzTraP2 26.3.1", "known_error": "We have no test on magnets, whose masses depend strongly on the functional."}, "notes": ["A carrier's mass is the harmonic mean over directions.", "The distance to the next band is the least at one k-point, among the states within 0.1 eV of the edge.", "The moments are held in their order, which a real crystal may have lost at 300 K. Another order, even of nearly the same energy, can halve or double a heavy mass.", "The remaining notes are on the crystal's structure and ground state.", "r²SCAN can choose the wrong magnetic order, or give one to a crystal that really has none."], "caution": "Some of these results are doubtful; see the notes after them.", "structure": {"cell": {"a": 3.45, "b": 4.258, "c": 5.874, "beta": 93.43}, "sites": [["Ni", "2a", 0.2276, 0, 0.2961], ["As", "2a", 0.298, 0.6989, 0.9624], ["F", "2a", 0.2489, 0.3189, 0.5391]], "relaxed_in": "r²SCAN", "starting_structure": "a calculated one from the Open Quantum Materials Database"}, "values": {"electron_mass_mₑ": 1.8, "electron_masses_by_direction_mₑ": {"along b": 0.93, "at 11° from the normal to the bc plane": 2.5, "at 11° from c": 5.9}, "electron_density_of_states_mass_mₑ": 3.3, "effective_density_of_conduction_states_at_300_K_per_cm3": 1.5e+20, "distance_to_the_next_conduction_band_of_its_spin_eV": 0.29, "hole_mass_mₑ": 0.96, "hole_masses_by_direction_mₑ": {"at 4° from the normal to the bc plane": 0.6, "along b": 0.91, "at 4° from c": 2.7}, "hole_density_of_states_mass_mₑ": 2.4, "effective_density_of_valence_states_at_300_K_per_cm3": 9.2e+19, "distance_to_the_next_valence_band_of_its_spin_eV": 0.0}, "ground_state": {"method": "r²SCAN", "program": "dft", "energy_above_hull_meV_per_atom": 349, "magnetic_order": "antiferromagnetic"}, "notes_on_the_results": {"notes": ["The gap of these bands, 0.40 eV, is well under HSE06's, 0.69, but HSE06 can overstate the gaps of such compounds, so either may be the nearer.", "The real crystal may be a metal, without these band edges.", "The magnetic cell is twice as large as the crystal's primitive cell. That folds the bands, so the next band can be the same one, brought from another wavevector.", "The remaining notes are on the crystal's structure and ground state.", "The crystal's relaxation began in space group Pmn2_1 with 6 atoms in the primitive cell, and didn't keep that symmetry.", "Against the structure on which the magnetic orders were first compared, the lowest one's relaxation strains the crystal by up to 5.2% and shifts atoms by up to 0.16 Å.", "Without a U, the gap in r²SCAN of a compound with moments on an open d shell can be several times too narrow."]}, "run_times": {"this_property": ["r²SCAN single point with band energies, 6 runs (12 atoms, 252 k-points, spin-polarised): from 25 s (bands at 1 k-point) to 56 s (bands at 320 k-points) on 16 vCPUs (AMD EPYC), summing to 4.2 min.", "BoltzTraP2, band interpolation and Boltzmann transport (12 atoms, 8 bands, 611 irreducible k-points): 10 s on 4 vCPUs (AMD EPYC).", "Together these used 69 vCPU-minutes."]}}